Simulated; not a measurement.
{"formula": "Ba2SrWO6", "space_group": "R-3", "property": "point defect", "of": {"defect": "N on O's site"}, "method": {"name": "DD-RSH-CAM supercell at one k-point, with the atoms held where r²SCAN left them after a search in PBEsol, and corrected for its size", "program": "VASP 6.6.1, with our DFT code for the band gap and the permittivities, and pydefect 0.10.1 for the correction", "known_error": "Four deep acceptors' levels were 0.4 to 1.2 eV deeper than measured."}, "notes": ["Charges from +3 to −1 were calculated, in a supercell of 60 atoms whose images lie 10.4 Å apart. There, at one mean-value k-point, away from Γ, VASP relaxed 15 defect structures with PBEsol, and then, with r²SCAN, the best at each charge that the defect held. A relaxation stops, often at its first step in the second functional, once it is predicted to gain under 4 meV more in the first or 8 meV in the second, and that gain is counted. One that runs out of steps may have up to 50 meV left. The size correction (after Kumagai and Oba) uses a static permittivity of 21 to 43 by axis.", "The remaining notes are on the crystal's structure and ground state.", "In a wide-gap oxide of Ti, V, Nb, Ta, Mo or W, the gap in r²SCAN is typically 0 to 15% below the measured edge of absorption, by our tests."], "caution": "Some of these results are doubtful; see the notes after them.", "values": {"host_band_gap_eV": 5.75, "stable_charges": [3, 2, 1, -1], "further_charges_may_be_stable": true, "transition_levels": [{"charges": "+3/+2", "above_valence_band_eV": 1.8, "below_conduction_band_eV": 3.95}, {"charges": "+2/+1", "above_valence_band_eV": 2.93, "below_conduction_band_eV": 2.82}, {"charges": "+1/-1", "above_valence_band_eV": 3.04, "below_conduction_band_eV": 2.71}]}, "structure": {"cell": {"a": 6.125, "c": 14.634}, "sites": [["Ba", "6c", 0, 0, 0.2525], ["Sr", "3a", 0, 0, 0], ["W", "3b", 0, 0, 0.5], ["O", "18f", 0.0444, 0.4612, 0.2426]], "relaxed_in": "r²SCAN", "starting_structure": "a calculated one from the Materials Project"}, "ground_state": {"method": "r²SCAN", "program": "our DFT code", "energy_above_hull_meV_per_atom": 0, "magnetic_order": "none"}, "notes_on_the_results": {"notes": ["VASP then ran DD-RSH-CAM on five of the defect's structures and on the perfect cell, with the atoms held. Those are the states that were stable in r²SCAN or might become so, and the hybrid hasn't tested any other charge. The valence-band top is the perfect cell's highest level, moved by r²SCAN's step from its k-point to the true top, and the gap of 5.7 eV is DD-RSH-CAM's by our DFT code. These values leave out spin–orbit coupling, which narrows the ground state's gap by 0.02 eV. DD-RSH-CAM's share of exact exchange falls from 100% at short range to 24% at long range, which is the inverse of the crystal's electronic permittivity, and is half way between at 0.3 Å. Where a band edge is made of d levels whose shell isn't full, DD-RSH-CAM's gap can be far too wide: by 1 to 3 eV in the monoxides from MnO to NiO (Liu et al., 2020, J. Phys.: Condens. Matter 32, 015502). In our tests it is 0.7 eV too wide in TiO₂, whose shell is empty, and in LiCoO₂, whose cobalt has no moment, it is 6.5 eV where HSE06 gives 4.2.", "As the Fermi level rises through the gap, the defect's charge goes from +3 to +2, then +1, then −1. (+3/+2) lies 1.80 eV above the valence-band top and 3.95 eV below the conduction-band bottom. (+2/+1) lies 2.93 eV above the valence-band top and 2.82 eV below the conduction-band bottom. (+1/−1) lies 3.04 eV above the valence-band top and 2.71 eV below the conduction-band bottom. It takes more than one electron at once (negative U), and there the charge 0 lies 0.29 eV higher.", "Counting from the valence-band top, the study from r²SCAN's energies, in HSE06's gap of 4.4 eV, has (+3/+2) at 0.82 eV; (+2/+1) at 1.82 eV; (+1/−1) at 2.07 eV. That puts (+3/+2) 3.62 eV, (+2/+1) 2.62 eV and (+1/−1) 2.37 eV below HSE06's conduction-band bottom.", "At a charge of −1, it has 1 W at 1.81 Å, 1 Sr at 2.47 Å and 1 Ba at 2.77 Å, where O had 1 W at 1.93 Å, 1 Sr at 2.43 Å and 1 Ba at 2.70 Å. At a charge of +1, it has 1 O at 1.51 Å, 1 W at 1.93 Å and 1 Sr at 2.59 Å, where O had 1 W at 1.93 Å, 1 Sr at 2.43 Å and 1 Ba at 2.70 Å (of which 1 Ba is now 3.71 Å away), and lies 0.9 Å off the site. At a charge of +2, with one unpaired electron and 63% of the atoms' spin on one N, it has 1 O at 1.37 Å and 1 W at 2.06 Å, where O had 1 W at 1.93 Å, 1 Sr at 2.43 Å and 1 Ba at 2.70 Å (of which 1 Ba is now 3.94 Å away and 1 Sr is now 2.67 Å away), and lies 1.0 Å off the site. At a charge of +3, it has 2 O at 1.42 to 1.51 Å and 1 W at 2.00 Å, where O had 1 W at 1.93 Å, 1 Sr at 2.43 Å and 1 Ba at 2.70 Å (of which 1 Ba is now 3.40 Å away and 1 Sr is now 2.79 Å away), and lies 0.8 Å off the site, and 3 O atoms have moved 0.7 to 0.9 Å off their sites.", "At a charge of +3, DD-RSH-CAM leaves a force of 1.4 eV/Å, net of any in the perfect cell, on an atom, so that state might gain up to some tenths of an eV by relaxing.", "No charge more positive than +3 was calculated, though it may reach one, so a level may be missing. Only the nearest neighbours are listed, so longer bonds may be left out.", "In the study in r²SCAN, the last hole at a charge of +3 is bound hardly more deeply, if at all, than one that traps itself in the perfect crystal, which gains 0.90 eV with its self-interaction avoided. So it may belong or pass to the host, and that charge may not be stable.", "Another form of this crystal is 1 meV per atom lower, so this one may be unstable to a distortion that this supercell can't hold."]}, "run_times": {"this_property": ["Our DFT code, r²SCAN DFPT permittivity and Born charges with their ground state (10 atoms, 4×4×4 k-mesh, further k-points of its own for the field's response): 8 s on 16 vCPUs (AMD EPYC).", "Our DFT code, RPA@r²SCAN dielectric matrix at one q-point with its ground state (10 atoms, 4 k-points, 661 empty bands, 150 eV screening cutoff): 9 s on 16 vCPUs (AMD EPYC).", "Our DFT code, DD-RSH-CAM single point (10 atoms, 3×3×3 k-mesh): 16 s on 16 vCPUs (AMD EPYC).", "Our DFT code, DD-RSH-CAM's screened stand-in single point with band energies (10 atoms, 3×3×3 k-mesh, bands at 2 k-points): 30 s on 16 vCPUs (AMD EPYC).", "Our DFT code, r²SCAN single point (10 atoms, 4×4×4 k-mesh): 7 s on 4 vCPUs (AMD EPYC).", "Our DFT code, HSE06 single point with band energies (10 atoms, 3×3×3 k-mesh, bands at 2 k-points): 21 s on 16 vCPUs (AMD EPYC).", "Our DFT code, r²SCAN single point with band energies (10 atoms, 5×5×5 k-mesh, bands at 4 k-points): 6 s on 4 vCPUs (AMD EPYC).", "Our DFT code, r²SCAN DFPT Γ-point phonons, permittivity and Born charges with their ground state (10 atoms, 4×4×4 k-mesh, further k-points of its own for the field's response): 17 s on 16 vCPUs (AMD EPYC).", "pydefect, finite-size charge corrections, 20 runs: 2 to 3 s each on 4 vCPUs, summing to 51 s.", "Its runs, timed or not, include those on the perfect crystal, and the semilocal search for the defect's structures."]}}